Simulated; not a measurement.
{"formula": "KGaSi3O8", "space_group": "P-1", "property": "electric field gradients and quadrupole couplings", "method": {"name": "r²SCAN", "program": "dft", "known_error": "In our tests on 74 crystals, 83 quadrupole couplings of various elements lay typically 10% from the measured ones, and within 25% four times in five, though small ones can be far off."}, "notes": ["The gradients are for atoms at rest. Vzz is the tensor's principal value of largest size. A coupling is the size of eQVzz/h, for the isotope's tabulated quadrupole moment Q (Stone, IAEA, INDC(NDS)-0833, 2021). A site's number counts its element's sites in the structure's order.", "The remaining notes are on the crystal's structure and ground state.", "The gap in r²SCAN is typically 20 to 30% too narrow, by our tests."], "caution": "Some of these results are doubtful; see the notes after them.", "values": {"sites": {"K": {"Vzz_1e21_V_per_m2": 1.89, "asymmetry": 0.93, "isotope": "39K", "quadrupole_coupling_size_MHz": 2.75, "highest_NQR_line_MHz": 1.56}, "Ga": {"Vzz_1e21_V_per_m2": -2.77, "asymmetry": 0.5, "Vzz_axis": "at 19° to its shortest bond (to O)", "isotope": "69Ga", "quadrupole_coupling_size_MHz": 11.5, "highest_NQR_line_MHz": 5.97}, "Si1": {"Vzz_1e21_V_per_m2": -1.79, "asymmetry": 0.79}, "Si2": {"Vzz_1e21_V_per_m2": -1.54, "asymmetry": 0.46}, "Si3": {"Vzz_1e21_V_per_m2": -2.53, "asymmetry": 0.74}, "O1": {"Vzz_1e21_V_per_m2": 8.0, "asymmetry": 0.41, "isotope": "17O", "quadrupole_coupling_size_MHz": 4.95, "highest_NQR_line_MHz": 1.44}, "O2": {"Vzz_1e21_V_per_m2": 8.45, "asymmetry": 0.22, "isotope": "17O", "quadrupole_coupling_size_MHz": 5.23, "highest_NQR_line_MHz": 1.55}, "O3": {"Vzz_1e21_V_per_m2": 7.77, "asymmetry": 0.57, "isotope": "17O", "quadrupole_coupling_size_MHz": 4.81, "highest_NQR_line_MHz": 1.37}, "O4": {"Vzz_1e21_V_per_m2": 9.32, "asymmetry": 0.03, "isotope": "17O", "quadrupole_coupling_size_MHz": 5.77, "highest_NQR_line_MHz": 1.73}, "O5": {"Vzz_1e21_V_per_m2": 8.19, "asymmetry": 0.38, "isotope": "17O", "quadrupole_coupling_size_MHz": 5.07, "highest_NQR_line_MHz": 1.48}, "O6": {"Vzz_1e21_V_per_m2": 8.23, "asymmetry": 0.23, "isotope": "17O", "quadrupole_coupling_size_MHz": 5.09, "highest_NQR_line_MHz": 1.51}, "O7": {"Vzz_1e21_V_per_m2": 7.91, "asymmetry": 0.43, "isotope": "17O", "quadrupole_coupling_size_MHz": 4.9, "highest_NQR_line_MHz": 1.42}, "O8": {"Vzz_1e21_V_per_m2": 8.76, "asymmetry": 0.19, "isotope": "17O", "quadrupole_coupling_size_MHz": 5.42, "highest_NQR_line_MHz": 1.61}}}, "structure": {"cell": {"a": 7.299, "b": 7.658, "c": 8.026, "alpha": 113.03, "beta": 104.66, "gamma": 103.25}, "sites": [["K", "2i", 0.1384, 0.2907, 0.271], ["Ga", "2i", 0.2123, 0.8249, 0.2003], ["Si", "2i", 0.24, 0.1903, 0.8273], ["Si", "2i", 0.3338, 0.5933, 0.8318], ["Si", "2i", 0.355, 0.8167, 0.5892], ["O", "2i", 0.0289, 0.1353, 0.8554], ["O", "2i", 0.2052, 0.6747, 0.9571], ["O", "2i", 0.253, 0.7043, 0.3536], ["O", "2i", 0.2548, 0.9819, 0.6821], ["O", "2i", 0.2666, 0.3464, 0.7365], ["O", "2i", 0.2853, 0.6322, 0.6428], ["O", "2i", 0.4012, 0.0834, 0.3211], ["O", "2i", 0.4215, 0.2984, 0.0434]], "relaxed_in": "r²SCAN", "starting_structure": "a guess, made by putting other elements into another crystal's structure, and relaxing or resizing it with learned potentials"}, "ground_state": {"method": "r²SCAN", "program": "dft", "energy_above_hull_meV_per_atom": 0, "magnetic_order": "none"}, "notes_on_the_results": {"notes": ["By Löwdin's projections, Ga's p orbital along the axis of Vzz holds 0.42 electrons, and the two across it 0.40 each on average. These counts move charge from anions to cations, so they compare only between sites with like neighbours, and to about 0.03 electron. In our tests an imbalance of under 0.2 electron followed the gradient poorly.", "Where the asymmetry is near 1, Vzz's sign and axis say little."]}, "run_times": {"this_property": ["r²SCAN single point with electric field gradients (26 atoms, 120 k-points): 26 s on 16 vCPUs (Intel Xeon).", "r²SCAN single point (26 atoms, 120 k-points): 18 s on 16 vCPUs (AMD EPYC).", "Together these used 12 vCPU-minutes."]}}